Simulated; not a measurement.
{"material": "amorphous SiO₂/largely crystalline HfO₂ with an oxide layer of 75% Ho and 25% Ce", "family": "dipole layers between amorphous silica and largely crystalline hafnia", "design": {"dopant": "Ho", "codopant": "Ce", "share": 25}, "added_cations_1e14_per_cm2": {"Ce": 1.81, "Ho": 5.44}, "method": "Learned potentials made this structure. NEP89 quenched the two films, and PET-MAD relaxed them, and then, with every mass set to 25 u, melted the middle of the stack at 5000 K, held it at 3200 K for 4.5 ps, cooled it to 1400 K in 9 ps and then to 100 K, and relaxed it. r²SCAN in our DFT code at 500 eV (PAW, Γ point, dipole correction) then relaxed it for up to 12 steps, towards 0.12 eV/Å. Atoms tagged 0 stayed where the potentials put them, and those tagged 2 moved as one body. The undoped stacks' and crystalline oxides' values were calculated beforehand in our DFT code, with the same PAW files. A threshold shift is the vacuum step of a blank, which is the same stack with a layer of HfO₂, less this stack's. The learned potential is poor for open 4f shells, so it melted Y in place of Ho, and only the DFT relaxation tells the two apart. There Ho is trivalent, with its 4f electrons held in the core, so their levels are left out of the gap.", "check_against_measurements": "This method missed its check: for six elements, differences between mean shifts were 0.32 V off, where 0.25 was allowed and predicting no change gives 0.44. That supports a large change's direction, and not its size. The other quantities are unchecked. No measured shift was compared for Ce. No measured shift was compared for Ho.", "limits": "There is no silicon channel, gate metal or fixed charge, and the layer was put at the interface by hand. The potentials have no explicit long-range electrostatics. PET-MAD's energies favour large dipoles more than r²SCAN's do, so it probably exaggerates differences between layers. The slab's free faces can set its gap. The melt's height is fixed by an assumed volume for each oxide, which the added thickness mostly repeats.", "note": "This is one small glass. Its step scatters from glass to glass by 0.6 to 1.2 V, depending on the layer, so only the mean of many is a prediction. A state's shares are as our DFT code divides it among the atoms, and another division would give other shares.", "caution": "Some of these results are doubtful; see the notes after them.", "zero_of_the_shifts": "The blank only adds HfO₂ to HfO₂, which should shift nothing, yet its vacuum step lies 0.26 ± 0.05 V from that of the stack with no layer, for an unknown cause. So the zero of these shifts is unsure by about that much, and those from the blank were mostly more negative than the measured ones.", "threshold_shift_of_all_cells_V": {"mean": -0.411, "standard_error": 0.067, "cells": 126, "mean_from_the_stack_with_no_layer": -0.133}, "r2SCAN": {"vacuum_step_hafnia_less_silica_eV": -1.32, "slab_gap_eV": 1.777, "highest_filled_state_shares": {"O": 0.94, "Si": 0.0, "Hf": 0.04, "Ho": 0.0, "Ce": 0.02}, "lowest_empty_state_shares": {"O": 0.05, "Si": 0.0, "Hf": 0.0, "Ho": 0.0, "Ce": 0.95}, "threshold_shift_V": -0.019, "largest_force_left_eV_per_angstrom": 0.119, "dopants": {"Ce": {"effective_coordination_number": 4.4, "oxygen_bond_angstrom": 2.206, "share_of_its_oxygens_on_Si": 0.2, "share_of_its_oxygens_on_Hf": 0.7}, "Ho": {"effective_coordination_number": 5.49, "oxygen_bond_angstrom": 2.28, "share_of_its_oxygens_on_Si": 0.5, "share_of_its_oxygens_on_Hf": 0.61}}, "Si_O_Si_bridges": 38, "oxygens_on_one_Si": 20, "O_O_bonds": 0}, "structure_from_the_learned_potentials": {"cell_angstrom": [10.5, 10.5, 30.0], "elements": "O Si O O O O Si O O O Si O O O Si O O Si O Si O Si O O O Si O Si Si O Si Si O O O O Si O O O O O Si O O O O O Si Si Si Si O O O O O O O O Si O O Si Si Si O O Si O Si O Hf O O O Hf Hf Hf O O O Hf Hf O O O Hf Hf O O Hf O O O O Hf O O Hf Hf Hf O O O O O O Hf O Hf O O O O O Hf O Hf Hf O Hf O Hf O O O O O O Hf O Hf O O O O O Hf Hf O O O O Ho Ho Ho O O Ho O O O O O Ho O O O Ce Ce O Ho O O", "tags": "101011110110010110111010100010111101110000100001001010100100000101101100222222211122122112121111122112221122211121212121212121212211221212111211111111111111111111111", "positions_angstrom": [[9.596, 6.052, 16.409], [9.276, 6.598, 9.126], [0.138, 1.392, 10.347], [2.996, 5.014, 5.409], [6.575, 2.708, 10.951], [8.32, 0.377, 14.362], [8.659, 6.039, 17.722], [8.264, 3.238, 13.952], [1.563, 6.036, 7.14], [8.763, 6.497, 10.676], [9.099, 1.81, 14.194], [9.256, 2.443, 7.693], [2.486, 1.594, 9.133], [5.606, 0.313, 10.721], [8.118, 1.306, 7.582], [8.218, 0.654, 11.322], [2.31, 4.115, 13.848], [5.619, 5.34, 8.68], [10.357, 9.636, 11.638], [4.627, 9.52, 10.549], [6.869, 1.693, 16.39], [3.418, 9.474, 7.663], [4.778, 7.635, 13.558], [8.483, 7.932, 8.607], [0.072, 5.986, 13.36], [4.455, 5.193, 6.112], [5.246, 6.572, 5.749], [1.819, 4.564, 6.476], [9.835, 0.659, 11.549], [4.248, 5.209, 7.77], [2.768, 4.049, 12.256], [1.305, 2.43, 9.937], [3.652, 9.526, 11.854], [3.734, 9.969, 14.464], [0.328, 7.123, 9.072], [7.06, 6.268, 17.389], [8.574, 9.237, 14.279], [5.541, 8.204, 10.6], [0.644, 3.569, 8.98], [4.739, 2.2, 7.826], [10.146, 8.079, 6.698], [4.772, 8.794, 7.087], [7.03, 4.338, 14.052], [6.522, 4.073, 8.161], [7.016, 1.912, 6.548], [3.622, 9.763, 9.266], [6.17, 6.789, 8.208], [3.03, 5.636, 12.076], [5.922, 2.996, 7.07], [5.887, 7.631, 6.834], [6.922, 1.186, 10.527], [8.675, 8.676, 7.182], [2.26, 7.958, 13.455], [8.685, 10.321, 7.231], [1.781, 3.229, 11.27], [0.257, 4.085, 6.373], [2.465, 3.141, 6.997], [8.861, 4.645, 18.523], [2.119, 8.528, 7.516], [7.323, 1.287, 8.997], [10.026, 3.853, 7.826], [3.101, 0.407, 6.93], [5.366, 3.873, 5.81], [5.618, 3.892, 11.384], [0.922, 7.451, 7.579], [5.637, 2.657, 16.186], [6.445, 4.708, 12.524], [9.201, 5.213, 8.227], [3.643, 8.857, 13.314], [5.497, 5.141, 10.285], [3.167, 1.871, 7.678], [7.318, 8.254, 6.344], [9.798, 2.508, 23.062], [8.443, 9.512, 24.522], [3.193, 6.008, 24.532], [8.443, 6.007, 24.524], [9.811, 6.007, 23.055], [7.142, 4.255, 24.161], [9.811, 9.509, 23.053], [4.206, 1.828, 16.073], [4.536, 9.849, 20.934], [0.496, 0.536, 19.472], [1.896, 7.757, 24.162], [7.148, 7.758, 24.153], [9.596, 6.149, 20.964], [8.385, 0.772, 22.572], [5.993, 2.51, 24.59], [5.719, 1.112, 20.259], [4.126, 7.885, 20.384], [3.135, 4.25, 22.581], [4.444, 2.558, 20.996], [1.888, 0.76, 24.169], [7.91, 8.458, 13.021], [5.547, 9.394, 16.71], [4.386, 5.865, 20.881], [7.982, 8.692, 15.696], [0.249, 1.37, 17.326], [0.741, 2.508, 24.591], [5.664, 4.255, 22.777], [3.791, 10.209, 16.422], [3.196, 2.776, 17.715], [4.559, 6.008, 23.059], [0.415, 4.255, 22.779], [6.003, 6.013, 24.582], [2.257, 0.802, 17.539], [9.015, 7.376, 18.715], [3.147, 7.76, 22.578], [5.663, 0.762, 22.777], [4.547, 2.509, 23.068], [10.034, 10.106, 16.841], [2.834, 6.646, 17.275], [7.301, 10.459, 19.521], [6.004, 9.506, 24.583], [4.439, 1.084, 18.76], [5.674, 7.76, 22.765], [2.557, 8.585, 16.633], [7.142, 0.761, 24.16], [3.307, 4.823, 18.515], [4.558, 9.51, 23.061], [8.452, 4.085, 20.399], [3.184, 2.511, 24.55], [0.554, 7.447, 20.04], [8.386, 4.249, 22.573], [2.853, 4.419, 20.517], [0.752, 6.011, 24.586], [2.191, 8.736, 20.125], [3.192, 9.511, 24.533], [10.022, 2.19, 15.471], [0.415, 0.762, 22.778], [3.134, 0.772, 22.582], [3.044, 6.179, 14.08], [2.221, 2.715, 19.588], [1.89, 4.255, 24.168], [8.435, 2.51, 24.541], [9.76, 2.57, 20.977], [0.426, 7.759, 22.769], [1.054, 7.036, 18.19], [8.398, 7.76, 22.568], [9.076, 0.795, 20.18], [7.937, 7.538, 20.503], [6.122, 7.966, 20.063], [0.751, 9.505, 24.584], [9.037, 1.573, 18.327], [9.559, 9.186, 20.821], [0.205, 8.103, 16.295], [7.622, 10.423, 17.206], [0.356, 4.448, 15.244], [10.048, 1.583, 12.888], [1.66, 6.182, 15.595], [6.159, 7.371, 15.619], [7.133, 5.622, 20.383], [7.183, 2.543, 20.267], [4.228, 3.343, 11.95], [1.661, 5.926, 20.629], [1.449, 3.25, 16.856], [6.774, 7.045, 11.85], [4.231, 6.192, 15.783], [10.14, 8.793, 14.26], [7.316, 5.845, 14.476], [2.461, 0.53, 20.102], [0.019, 7.605, 12.309], [4.263, 7.287, 18.5], [5.594, 5.431, 18.808], [5.238, 3.588, 17.482], [5.84, 3.616, 14.874]]}, "structure_after_r2SCAN": {"cell_angstrom": [10.5, 10.5, 30.0], "elements": "O Si O O O O Si O O O Si O O O Si O O Si O Si O Si O O O Si O Si Si O Si Si O O O O Si O O O O O Si O O O O O Si Si Si Si O O O O O O O O Si O O Si Si Si O O Si O Si O Hf O O O Hf Hf Hf O O O Hf Hf O O O Hf Hf O O Hf O O O O Hf O O Hf Hf Hf O O O O O O Hf O Hf O O O O O Hf O Hf Hf O Hf O Hf O O O O O O Hf O Hf O O O O O Hf Hf O O O O Ho Ho Ho O O Ho O O O O O Ho O O O Ce Ce O Ho O O", "tags": "101011110110010110111010100010111101110000100001001010100100000101101100222222211122122112121111122112221122211121212121212121212211221212111211111111111111111111111", "positions_angstrom": [[9.633, 6.048, 16.236], [9.276, 6.598, 9.126], [0.107, 1.369, 10.27], [2.996, 5.014, 5.409], [6.616, 2.691, 10.966], [8.331, 0.348, 14.283], [8.684, 6.02, 17.538], [8.257, 3.219, 13.827], [1.563, 6.036, 7.14], [8.764, 6.489, 10.671], [9.094, 1.794, 14.09], [9.256, 2.443, 7.693], [2.486, 1.594, 9.133], [5.604, 0.307, 10.713], [8.118, 1.306, 7.582], [8.218, 0.604, 11.3], [2.335, 4.075, 13.793], [5.619, 5.34, 8.68], [10.376, 9.599, 11.534], [4.636, 9.511, 10.531], [6.89, 1.652, 16.29], [3.418, 9.474, 7.663], [4.81, 7.622, 13.473], [8.483, 7.932, 8.607], [0.159, 5.9, 13.249], [4.455, 5.193, 6.112], [5.246, 6.572, 5.749], [1.819, 4.564, 6.476], [9.839, 0.614, 11.478], [4.248, 5.209, 7.77], [2.786, 3.985, 12.208], [1.287, 2.407, 9.916], [3.638, 9.516, 11.812], [3.77, 9.951, 14.397], [0.328, 7.123, 9.072], [7.078, 6.22, 17.216], [8.573, 9.205, 14.176], [5.539, 8.19, 10.58], [0.644, 3.569, 8.98], [4.739, 2.2, 7.826], [10.146, 8.079, 6.698], [4.772, 8.794, 7.087], [7.042, 4.335, 13.978], [6.522, 4.073, 8.161], [7.016, 1.912, 6.548], [3.622, 9.763, 9.266], [6.17, 6.789, 8.208], [3.093, 5.563, 11.995], [5.922, 2.996, 7.07], [5.887, 7.631, 6.834], [6.928, 1.166, 10.524], [8.675, 8.676, 7.182], [2.284, 7.923, 13.397], [8.685, 10.321, 7.231], [1.759, 3.184, 11.258], [0.257, 4.085, 6.373], [2.465, 3.141, 6.997], [8.913, 4.62, 18.331], [2.119, 8.528, 7.516], [7.323, 1.287, 8.997], [10.026, 3.853, 7.826], [3.101, 0.407, 6.93], [5.366, 3.873, 5.81], [5.608, 3.852, 11.351], [0.922, 7.451, 7.579], [5.67, 2.628, 16.112], [6.385, 4.708, 12.491], [9.201, 5.213, 8.227], [3.66, 8.832, 13.259], [5.487, 5.114, 10.272], [3.167, 1.871, 7.678], [7.318, 8.254, 6.344], [9.861, 2.49, 22.864], [8.506, 9.494, 24.325], [3.256, 5.99, 24.335], [8.506, 5.989, 24.326], [9.874, 5.988, 22.858], [7.205, 4.237, 23.964], [9.874, 9.491, 22.856], [4.236, 1.81, 15.966], [4.591, 9.821, 20.751], [0.508, 0.557, 19.302], [1.959, 7.739, 23.965], [7.211, 7.74, 23.956], [9.644, 6.119, 20.769], [8.448, 0.754, 22.374], [6.056, 2.492, 24.393], [5.756, 1.051, 20.072], [4.16, 7.862, 20.205], [3.198, 4.232, 22.384], [4.531, 2.522, 20.794], [1.952, 0.742, 23.972], [7.899, 8.439, 12.923], [5.58, 9.362, 16.603], [4.439, 5.84, 20.69], [7.986, 8.656, 15.588], [0.253, 1.335, 17.178], [0.804, 2.49, 24.394], [5.727, 4.237, 22.58], [3.825, 10.182, 16.349], [3.191, 2.768, 17.565], [4.622, 5.99, 22.862], [0.478, 4.237, 22.582], [6.066, 5.995, 24.384], [2.265, 0.798, 17.403], [9.018, 7.36, 18.524], [3.21, 7.742, 22.38], [5.726, 0.744, 22.58], [4.61, 2.491, 22.871], [10.074, 10.068, 16.677], [2.848, 6.608, 17.141], [7.328, 10.389, 19.345], [6.067, 9.488, 24.386], [4.427, 0.982, 18.601], [5.737, 7.741, 22.568], [2.568, 8.57, 16.51], [7.205, 0.743, 23.963], [3.31, 4.822, 18.346], [4.621, 9.492, 22.864], [8.504, 4.052, 20.204], [3.248, 2.493, 24.353], [0.569, 7.471, 19.877], [8.449, 4.231, 22.376], [2.869, 4.449, 20.344], [0.815, 5.993, 24.389], [2.231, 8.759, 19.938], [3.255, 9.493, 24.336], [10.012, 2.198, 15.361], [0.478, 0.744, 22.581], [3.197, 0.754, 22.385], [3.069, 6.136, 13.98], [2.265, 2.713, 19.455], [1.953, 4.237, 23.971], [8.498, 2.492, 24.344], [9.837, 2.567, 20.784], [0.489, 7.74, 22.571], [1.068, 7.028, 18.046], [8.461, 7.742, 22.371], [9.076, 0.802, 20.001], [7.965, 7.503, 20.313], [6.148, 7.901, 19.876], [0.814, 9.487, 24.387], [9.018, 1.524, 18.136], [9.625, 9.157, 20.626], [0.266, 8.076, 16.154], [7.658, 10.374, 17.06], [0.374, 4.437, 15.116], [10.071, 1.537, 12.814], [1.683, 6.148, 15.483], [6.165, 7.365, 15.519], [7.179, 5.577, 20.181], [7.295, 2.439, 20.118], [4.226, 3.249, 11.881], [1.724, 5.983, 20.486], [1.457, 3.242, 16.716], [6.746, 7.018, 11.827], [4.26, 6.16, 15.672], [10.137, 8.746, 14.143], [7.339, 5.853, 14.367], [2.484, 0.528, 19.954], [0.032, 7.563, 12.231], [4.295, 7.259, 18.334], [5.62, 5.439, 18.644], [5.271, 3.54, 17.421], [5.872, 3.62, 14.829]]}, "notes_on_the_results": {"known_limit": "Where our DFT code holds a lanthanide's 4f shell in the core, it uses pslibrary's PAW files with an added f projector. That projector was set by agreement with VASP, so a repeat in VASP isn't wholly independent. "}, "run_times": ["melt and quench of 2 cells with the learned potential PET-MAD, 64 runs (165 atoms): 2,097 to 5,542 s each on 4 vCPUs (AMD EPYC, Intel Xeon).", "r²SCAN relaxation in our DFT code, 128 runs (165 atoms): 341 to 6,477 s each on 16 vCPUs (AMD EPYC, Intel Xeon).", "HSE06 single point in our DFT code, 4 runs (165 atoms): 601 to 777 s each on 16 vCPUs (AMD EPYC)."]}